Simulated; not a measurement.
{"material": "amorphous SiO₂/largely crystalline HfO₂ with an oxide layer of 50% Al and 50% Bi", "family": "dipole layers between amorphous silica and largely crystalline hafnia", "design": {"dopant": "Bi", "codopant": "Al", "share": 50}, "added_cations_1e14_per_cm2": {"Al": 3.63, "Bi": 3.63}, "method": "Learned potentials made this structure. NEP89 quenched the two films, and PET-MAD relaxed them, and then, with every mass set to 25 u, melted the middle of the stack at 5000 K, held it at 3200 K for 4.5 ps, cooled it to 1400 K in 9 ps and then to 100 K, and relaxed it. r²SCAN at 500 eV (PAW, Γ point, dipole correction) then relaxed it for up to 12 steps, towards 0.12 eV/Å. Atoms tagged 0 stayed where the potentials put them, and those tagged 2 moved as one body. The undoped stacks' and crystalline oxides' values were calculated beforehand in the DFT code, with the same PAW files. A threshold shift is the vacuum step of a blank, which is the same stack with a layer of HfO₂, less this stack's.", "check_against_measurements": "This method missed its check: for six elements, differences between mean shifts were 0.32 V off, where 0.25 was allowed and predicting no change gives 0.44. That supports a large change's direction, and not its size. The other quantities are unchecked. Measured with Al alone, in other stacks: +40 mV for each 10¹⁴/cm² (Suarez-Segovia et al., IEEE Electron Device Letters), and +0.12 V for 0.56 nm of its oxide (Zheng et al., IEEE Transactions on Electron Devices, 2022). No measured shift was compared for Bi.", "limits": "There is no silicon channel, gate metal or fixed charge, and the layer was put at the interface by hand. The potentials have no explicit long-range electrostatics. PET-MAD's energies favour large dipoles more than r²SCAN's do, so it probably exaggerates differences between layers. The slab's free faces can set its gap. The melt's height is fixed by an assumed volume for each oxide, which the added thickness mostly repeats.", "note": "This is one small glass. Its step scatters from glass to glass by 0.6 to 1.2 V, depending on the layer, so only the mean of many is a prediction. A state's shares are as the DFT code divides it among the atoms, and another division would give other shares.", "zero_of_the_shifts": "The blank only adds HfO₂ to HfO₂, which should shift nothing, yet its vacuum step lies 0.26 ± 0.05 V from that of the stack with no layer, for an unknown cause. So the zero of these shifts is unsure by about that much, and those from the blank were mostly more negative than the measured ones.", "threshold_shift_of_all_cells_V": {"mean": -0.333, "standard_error": 0.073, "cells": 126, "mean_from_the_stack_with_no_layer": -0.07}, "r2SCAN": {"vacuum_step_hafnia_less_silica_eV": -1.468, "slab_gap_eV": 4.088, "highest_filled_state_shares": {"O": 0.91, "Si": 0.01, "Hf": 0.03, "Al": 0.01, "Bi": 0.03}, "lowest_empty_state_shares": {"O": 0.45, "Si": 0.01, "Hf": 0.17, "Al": 0.01, "Bi": 0.36}, "threshold_shift_V": 0.085, "largest_force_left_eV_per_angstrom": 0.088, "dopants": {"Al": {"effective_coordination_number": 4.54, "oxygen_bond_angstrom": 1.816, "share_of_its_oxygens_on_Si": 0.05, "share_of_its_oxygens_on_Hf": 0.84}, "Bi": {"effective_coordination_number": 3.39, "oxygen_bond_angstrom": 2.174, "share_of_its_oxygens_on_Si": 0.18, "share_of_its_oxygens_on_Hf": 0.55}}, "Si_O_Si_bridges": 46, "oxygens_on_one_Si": 4, "O_O_bonds": 0}, "structure_from_the_learned_potentials": {"cell_angstrom": [10.5, 10.5, 29.0], "elements": "O O O O O O O O Si O Si O O O Si O Si O O Si O Si O O Si Si Si O O O Si O O O Si O Si O O O Si O O O O O O O O Si Si Si Si O Si O O O O Si O O Si O Si O Si O O O Si Si Hf O O Hf Hf O O O O Hf O O O O O Hf O Hf O O O O Hf O O Hf O Hf O Hf O O O O O O Hf O O O O Hf Hf Hf O Hf O O Hf O O O Hf O Hf O O O Hf Hf O O Hf O Hf O O O Hf O Hf O O Al Bi O O Bi O O Bi O Bi Al Al O O O O O O Al", "tags": "00101010110110110010100000011110010101010110100010100010111100111010101121212222121221211112112121121212221122221211212211212212212211211112121111111111111111111111", "positions_angstrom": [[5.346, 7.885, 5.448], [6.791, 5.822, 5.849], [6.438, 10.287, 10.229], [0.037, 2.566, 6.664], [6.476, 6.355, 12.274], [3.437, 4.273, 8.083], [8.83, 5.274, 12.116], [1.665, 0.792, 5.696], [3.739, 8.99, 11.167], [7.162, 2.152, 10.13], [1.586, 2.216, 6.458], [7.348, 5.055, 9.951], [0.379, 9.12, 10.72], [2.336, 8.826, 7.195], [7.561, 0.699, 9.496], [1.752, 3.447, 9.885], [7.77, 0.373, 6.297], [4.191, 5.452, 5.825], [6.633, 3.786, 12.12], [1.474, 7.513, 7.671], [5.208, 1.664, 12.072], [8.383, 5.905, 6.118], [7.542, 0.557, 7.893], [5.347, 9.317, 7.645], [9.937, 8.491, 5.908], [5.214, 8.133, 8.76], [2.143, 9.734, 5.834], [9.227, 7.589, 14.441], [5.156, 8.814, 11.934], [3.931, 8.498, 9.639], [10.179, 0.015, 11.116], [5.153, 6.782, 7.844], [8.458, 3.424, 7.984], [2.675, 2.39, 12.093], [2.932, 2.97, 8.898], [3.305, 0.039, 11.191], [5.375, 6.476, 6.247], [7.796, 8.742, 12.013], [8.534, 5.994, 7.744], [2.524, 8.079, 11.712], [9.028, 3.075, 6.486], [7.653, 1.378, 12.587], [9.903, 4.859, 9.714], [8.937, 9.77, 5.998], [0.512, 6.506, 11.513], [9.098, 7.178, 5.372], [3.725, 9.862, 5.393], [1.899, 6.135, 6.892], [8.994, 0.214, 10.044], [8.52, 4.809, 8.854], [6.558, 8.875, 11.035], [2.922, 4.879, 6.652], [5.168, 9.394, 6.016], [10.449, 7.977, 7.363], [8.8, 0.891, 13.591], [0.84, 8.941, 5.13], [6.454, 7.858, 9.765], [0.587, 1.348, 10.924], [9.841, 10.487, 12.703], [1.314, 2.733, 11.272], [6.382, 10.398, 5.583], [2.355, 1.893, 7.845], [1.227, 7.753, 10.774], [4.038, 2.226, 9.814], [6.669, 2.249, 11.689], [8.192, 1.866, 5.789], [3.829, 1.557, 11.29], [2.261, 3.598, 5.861], [1.573, 7.269, 9.267], [8.988, 4.465, 5.634], [10.204, 5.136, 11.272], [7.265, 5.168, 11.587], [3.931, 2.385, 23.445], [0.768, 7.16, 16.219], [2.642, 4.138, 23.815], [5.132, 7.705, 17.718], [1.266, 4.137, 22.346], [0.144, 9.387, 22.049], [7.924, 5.88, 21.855], [7.918, 9.382, 21.854], [10.232, 0.816, 16.452], [3.928, 9.385, 23.446], [9.706, 5.935, 18.288], [5.397, 5.886, 22.048], [5.082, 7.635, 23.866], [9.248, 4.089, 19.978], [2.67, 9.385, 21.863], [5.491, 4.107, 18.598], [1.47, 4.205, 20.15], [0.069, 4.074, 18.429], [7.644, 2.203, 16.133], [7.888, 7.634, 23.807], [6.687, 0.487, 20.256], [7.173, 5.314, 18.073], [1.265, 7.638, 22.347], [6.872, 7.588, 20.074], [2.637, 0.635, 23.817], [2.833, 9.631, 19.762], [1.51, 9.503, 18.265], [3.934, 5.885, 23.443], [9.234, 0.49, 19.764], [6.517, 4.137, 22.34], [3.985, 0.906, 19.555], [10.328, 7.638, 23.87], [5.084, 4.136, 23.868], [2.64, 7.638, 23.819], [4.061, 4.042, 20.139], [9.461, 7.796, 19.908], [9.176, 9.385, 23.438], [2.674, 5.889, 21.862], [0.146, 2.388, 22.049], [5.392, 9.387, 22.05], [6.776, 4.17, 20.253], [9.178, 2.386, 23.439], [7.019, 0.439, 16.31], [0.184, 0.66, 18.37], [5.08, 0.636, 23.87], [2.789, 2.48, 19.663], [7.887, 0.638, 23.803], [10.327, 0.636, 23.867], [0.36, 7.603, 18.425], [1.316, 2.357, 18.276], [7.89, 4.139, 23.816], [4.627, 9.2, 18.935], [6.51, 0.637, 22.338], [7.92, 2.394, 21.855], [8.039, 9.3, 19.731], [0.149, 5.888, 22.054], [10.331, 4.135, 23.869], [1.531, 0.694, 20.23], [1.263, 0.637, 22.345], [9.178, 5.884, 23.441], [7.937, 5.324, 14.995], [9.623, 8.957, 17.503], [6.512, 7.637, 22.337], [4.597, 6.126, 18.798], [2.898, 5.714, 19.813], [7.06, 9.89, 18.037], [1.89, 7.629, 20.074], [2.672, 2.383, 21.863], [8.206, 5.901, 19.729], [5.394, 2.387, 22.05], [7.998, 2.335, 19.736], [9.295, 2.428, 18.15], [10.197, 3.979, 16.351], [6.906, 5.578, 16.343], [9.978, 5.454, 14.717], [3.733, 3.221, 17.851], [3.561, 7.566, 16.646], [10.376, 9.113, 15.465], [6.335, 2.236, 18.558], [6.5, 7.3, 16.362], [7.165, 7.72, 13.813], [9.546, 2.122, 14.276], [3.877, 3.367, 15.754], [2.343, 6.353, 16.472], [9.409, 2.378, 16.053], [8.106, 10.293, 14.654], [5.467, 4.546, 16.442], [2.632, 4.97, 15.496], [5.166, 0.556, 16.812], [1.778, 5.804, 18.112], [0.443, 3.879, 12.0], [5.518, 0.457, 18.706]]}, "structure_after_r2SCAN": {"cell_angstrom": [10.5, 10.5, 29.0], "elements": "O O O O O O O O Si O Si O O O Si O Si O O Si O Si O O Si Si Si O O O Si O O O Si O Si O O O Si O O O O O O O O Si Si Si Si O Si O O O O Si O O Si O Si O Si O O O Si Si Hf O O Hf Hf O O O O Hf O O O O O Hf O Hf O O O O Hf O O Hf O Hf O Hf O O O O O O Hf O O O O Hf Hf Hf O Hf O O Hf O O O Hf O Hf O O O Hf Hf O O Hf O Hf O O O Hf O Hf O O Al Bi O O Bi O O Bi O Bi Al Al O O O O O O Al", "tags": "00101010110110110010100000011110010101010110100010100010111100111010101121212222121221211112112121121212221122221211212211212212212211211112121111111111111111111111", "positions_angstrom": [[5.346, 7.885, 5.448], [6.791, 5.822, 5.849], [6.497, 10.254, 10.25], [0.037, 2.566, 6.664], [6.461, 6.284, 12.294], [3.437, 4.273, 8.083], [8.835, 5.282, 12.115], [1.665, 0.792, 5.696], [3.764, 8.984, 11.174], [7.222, 2.108, 10.174], [1.586, 2.216, 6.458], [7.345, 5.02, 9.956], [0.464, 9.143, 10.702], [2.336, 8.826, 7.195], [7.602, 0.67, 9.5], [1.762, 3.456, 9.887], [7.77, 0.373, 6.297], [4.191, 5.452, 5.825], [6.717, 3.72, 12.159], [1.474, 7.513, 7.671], [5.223, 1.644, 12.07], [8.383, 5.905, 6.118], [7.542, 0.557, 7.893], [5.347, 9.317, 7.645], [9.937, 8.491, 5.908], [5.214, 8.133, 8.76], [2.143, 9.734, 5.834], [9.263, 7.429, 14.434], [5.18, 8.794, 11.933], [3.941, 8.528, 9.636], [10.222, 0.013, 11.106], [5.153, 6.782, 7.844], [8.458, 3.424, 7.984], [2.692, 2.401, 12.096], [2.932, 2.97, 8.898], [3.315, 0.029, 11.238], [5.375, 6.476, 6.247], [7.82, 8.642, 12.013], [8.534, 5.994, 7.744], [2.57, 8.036, 11.702], [9.028, 3.075, 6.486], [7.638, 1.276, 12.657], [9.901, 4.869, 9.717], [8.937, 9.77, 5.998], [0.51, 6.527, 11.504], [9.098, 7.178, 5.372], [3.725, 9.862, 5.393], [1.899, 6.135, 6.892], [9.047, 0.185, 10.017], [8.52, 4.809, 8.854], [6.582, 8.832, 11.043], [2.922, 4.879, 6.652], [5.168, 9.394, 6.016], [10.449, 7.977, 7.363], [8.812, 0.771, 13.627], [0.84, 8.941, 5.13], [6.451, 7.838, 9.76], [0.594, 1.371, 10.938], [9.862, 10.443, 12.684], [1.329, 2.752, 11.277], [6.382, 10.398, 5.583], [2.355, 1.893, 7.845], [1.263, 7.748, 10.766], [4.032, 2.208, 9.813], [6.712, 2.185, 11.726], [8.192, 1.866, 5.789], [3.838, 1.553, 11.294], [2.261, 3.598, 5.861], [1.595, 7.26, 9.26], [8.988, 4.465, 5.634], [10.208, 5.154, 11.274], [7.279, 5.12, 11.594], [3.909, 2.162, 23.532], [0.692, 6.847, 16.249], [2.62, 3.915, 23.902], [5.043, 7.48, 17.769], [1.244, 3.914, 22.432], [0.122, 9.164, 22.135], [7.902, 5.657, 21.941], [7.896, 9.159, 21.941], [10.261, 0.599, 16.496], [3.906, 9.162, 23.532], [9.67, 5.703, 18.394], [5.375, 5.663, 22.134], [5.06, 7.412, 23.953], [9.206, 3.85, 20.055], [2.648, 9.162, 21.949], [5.459, 3.917, 18.695], [1.434, 3.975, 20.235], [0.037, 3.844, 18.519], [7.633, 1.902, 16.227], [7.866, 7.411, 23.893], [6.642, 0.264, 20.337], [7.115, 5.161, 18.154], [1.243, 7.415, 22.434], [6.828, 7.369, 20.175], [2.615, 0.412, 23.903], [2.798, 9.409, 19.836], [1.484, 9.28, 18.336], [3.912, 5.662, 23.53], [9.206, 0.246, 19.824], [6.495, 3.914, 22.427], [3.955, 0.687, 19.621], [10.306, 7.415, 23.957], [5.062, 3.913, 23.954], [2.618, 7.415, 23.905], [4.027, 3.833, 20.233], [9.422, 7.613, 19.937], [9.154, 9.162, 23.524], [2.652, 5.666, 21.948], [0.124, 2.165, 22.136], [5.37, 9.164, 22.137], [6.751, 3.971, 20.332], [9.156, 2.163, 23.525], [6.98, 0.151, 16.334], [0.163, 0.437, 18.437], [5.058, 0.414, 23.956], [2.765, 2.261, 19.743], [7.865, 0.415, 23.89], [10.305, 0.413, 23.954], [0.316, 7.376, 18.47], [1.295, 2.132, 18.348], [7.868, 3.916, 23.902], [4.586, 8.997, 18.978], [6.488, 0.414, 22.424], [7.898, 2.171, 21.941], [7.975, 9.087, 19.832], [0.127, 5.665, 22.141], [10.309, 3.912, 23.956], [1.505, 0.469, 20.304], [1.241, 0.414, 22.432], [9.156, 5.661, 23.527], [7.942, 5.177, 15.107], [9.629, 8.717, 17.476], [6.49, 7.414, 22.424], [4.532, 5.926, 18.888], [2.847, 5.49, 19.899], [7.055, 9.696, 18.106], [1.837, 7.407, 20.148], [2.65, 2.16, 21.95], [8.168, 5.683, 19.81], [5.372, 2.164, 22.136], [7.97, 2.106, 19.81], [9.27, 2.186, 18.225], [10.156, 3.757, 16.452], [6.853, 5.403, 16.411], [9.979, 5.236, 14.822], [3.699, 3.011, 17.955], [3.455, 7.324, 16.724], [10.415, 8.902, 15.486], [6.298, 2.038, 18.66], [6.407, 7.119, 16.402], [7.222, 7.622, 13.812], [9.532, 1.995, 14.355], [3.862, 3.084, 15.856], [2.285, 6.062, 16.541], [9.39, 2.147, 16.141], [8.163, 10.118, 14.66], [5.429, 4.332, 16.531], [2.586, 4.67, 15.58], [5.14, 0.349, 16.86], [1.73, 5.561, 18.19], [0.458, 3.899, 12.003], [5.49, 0.259, 18.763]]}, "run_times": ["melt and quench of 2 cells with the learned potential PET-MAD, 64 runs (164 atoms): 3,528 to 5,524 s each on 4 vCPUs (AMD EPYC).", "r²SCAN relaxation, 128 runs (164 atoms): 132 to 892 s each on 16 vCPUs (AMD EPYC, Intel Xeon).", "HSE06 single point, 4 runs (164 atoms): 434 to 742 s each on 16 vCPUs (AMD EPYC, Intel Xeon)."]}